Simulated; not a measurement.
{"material": "amorphous TiO₂", "defect": "interstitial Fe", "method": "These results are calculated by density functional theory, in the hybrid HSE06 unless a key names another functional. The film is modelled by 6 periodic cells, with no surface, which were chosen from 8 for a low energy and a wide gap. First the learned potential PET-MAD-S 1.6 quenched them from the melt at about 50 K/ps, with springs to keep hot anions from pairing. r²SCAN then aged each by keeping whichever of over 100 local disturbances lowered it, and r²SCAN+rVV10 relaxed it to zero stress. Plain r²SCAN then relaxed its atoms once more. Each site is a random hollow of a cell. The film only relaxes about the defect, and isn't melted or annealed with it, so an impurity that was there during growth may be bonded otherwise. The search can move the defect by a bond or more, and to another place at each charge. Our plane-wave PAW DFT code relaxed each charge at fixed volume and spin, first in r²SCAN (500 eV) from distorted starts and from the neighbouring charges' structures, and then in HSE06 (450 eV) from the best of those, at Γ. Spin–orbit coupling and zero-point motion are left out. Charged cells have Kumagai and Oba's correction, and vertical levels that of Gake et al., both in our own code, with the film's dielectric constants from perturbation theory in r²SCAN, at Γ in one to three of its cells.", "known_error": "In our tests, mostly on vacancies, H and main-group guests in oxides and nitrides, a site's thermodynamic level in HSE06 moved by 0.05 eV in VASP at the same structures (root mean square), by 0.2 in a cell four times as large, and by 0.2 with 60% more starts, which moved a mean of six sites by 0.1. Most hardly moved, and a few by 1 eV or more. Those starts moved HSE06's vertical levels by 0.4 eV, and formation energies in both HSE06 and r²SCAN by 0.2, apart from two sites in Si₃N₄. Where we compared them, HSE06's gaps of such cells lay from about 1.5 eV under measured ones (SiO₂ and AlN) to about 1 over (Nb₂O₅), so whether a level near an edge is in a real film's gap isn't settled.", "check_against_measurements": "In HSE06, eleven vertical levels in amorphous oxides were 0.9 eV from measured absorption, photoemission and detrapping energies (root mean square), which misses our bar of 0.6, though an absorption also has the attraction that these leave out. The error in a change was 1.2 eV, against 2.1 for predicting none. HSE06's thermodynamic levels in two silicate glasses failed against redox potentials in melts: under 80% of pairs were in order, and changes were worse than predicting none. A melt compensates each charge and these cells don't, and the errors follow the defect's charge, by about 1 eV for each unit.", "definitions": "A level is the Fermi level at which two relaxed charges are equal in energy, whatever barrier lies between them. A vertical level keeps the atoms of its first charge, and has no attraction between electron and hole. Each method's edges are its own highest filled and lowest empty levels of the same cell with nothing added. They can be tail states, and they and the film's own traps can lie on the miscoordinated atoms that a fast quench leaves. U is the level at which a charge gains an electron less that at which it loses one. It is given only at sites where every carrier is on or beside the defect, and the spin on the Fe changes in both steps with no bond between anions made or broken, so its mean needn't be the difference of the mean levels. A carrier counts as spread if under about half of it lies in a sphere of 15 atoms' volume. So small a cell can't hold a shallow, hydrogen-like state. A state with no unpaired electron is spin-restricted. Each method has its own state of each charge, which is the lowest that it found, except that one with a spread carrier has to be 0.7 eV lower to count, and one with a carrier trapped elsewhere 0.5 eV. Charges that weren't tried can be lower, as the film itself can trap further carriers. A bond is any contact within 0.45 Å of the covalent radii's sum that no third atom bridges at over 80°. Formation energies have the Fermi level at the method's own valence edge, and exchange atoms with bcc Fe. They leave out what the glass itself gained, where undoing the defect shows a gain. If the Fe held all the change, its formal valence would be the charge. An atom's spin or share is that in its Voronoi cell.", "charges_tried": ["+4", "+3", "+2", "+1", "0"], "site": "5 of 6", "place_angstrom": [10.21, 9.11, 2.48], "the_host_cells_atoms_by_number_of_bonds_in_r2scan": {"O": {"2": 16, "3": 49, "4": 7}, "Ti": {"5": 12, "6": 21, "7": 3}}, "structure_before_relaxing_made_from_the_r2scan_host": {"lattice_angstrom": [[10.598, 0.088, -0.123], [0.089, 10.547, -0.091], [-0.128, -0.089, 11.126]], "positions_angstrom": {"O1": [3.13, 9.48, 5.54], "O2": [3.75, 8.34, 9.42], "O3": [0.63, 1.91, 8.08], "O4": [7.34, 2.26, 3.4], "O5": [7.53, 2.37, 9.15], "O6": [6.27, 10.16, 5.37], "O7": [8.81, 9.53, 0.02], "O8": [8.12, 7.13, 4.63], "O9": [8.92, 0.26, 5.01], "O10": [9.63, 1.46, 10.42], "O11": [5.44, 4.07, 9.72], "O12": [1.95, 5.38, 2.14], "O13": [6.67, 7.08, 6.96], "O14": [5.39, 8.2, 3.67], "O15": [3.64, 4.04, 0.66], "O16": [0.79, 0.66, 3.8], "O17": [9.02, 5.43, 6.49], "O18": [6.1, 1.52, 6.97], "O19": [10.34, 7.64, 5.94], "O20": [7.91, 5.31, 10.35], "O21": [2.17, 3.1, 3.22], "O22": [5.11, 6.12, 11.08], "O23": [2.23, 6.89, 5.01], "O24": [5.13, 3.42, 3.04], "O25": [3.52, 4.98, 4.67], "O26": [7.21, 5.79, 2.03], "O27": [8.35, 9.03, 6.47], "O28": [0.64, 10.0, 6.58], "O29": [6.01, 10.56, 2.42], "O30": [3.5, 0.93, 7.66], "O31": [9.66, 4.08, 8.82], "O32": [0.9, 4.98, 6.38], "O33": [2.56, 6.31, 10.87], "O34": [4.18, 6.16, 2.51], "O35": [1.37, 2.35, 0.89], "O36": [4.38, 1.67, 1.07], "O37": [5.25, 1.43, 9.38], "O38": [9.12, 7.21, 8.45], "O39": [0.69, 5.95, 9.11], "O40": [3.6, 5.98, 8.48], "O41": [7.16, 1.04, 0.64], "O42": [3.0, 0.09, 2.86], "O43": [9.89, 7.13, 0.0], "O44": [0.43, 8.78, 4.14], "O45": [6.05, 5.76, 4.3], "O46": [0.76, 10.27, 1.14], "O47": [2.78, 3.23, 9.5], "O48": [1.81, 7.35, 7.38], "O49": [5.58, 9.85, 10.35], "O50": [8.08, 4.43, 4.51], "O51": [7.53, 10.13, 8.44], "O52": [6.28, 7.63, 9.26], "O53": [3.29, 3.84, 7.0], "O54": [4.33, 6.8, 6.23], "O55": [10.52, 4.6, 0.42], "O56": [8.95, 1.49, 7.19], "O57": [2.75, 0.55, 10.2], "O58": [6.61, 8.27, 1.22], "O59": [4.0, 8.55, 0.94], "O60": [9.91, 2.73, 2.27], "O61": [2.97, 8.24, 3.13], "O62": [1.12, 8.0, 1.58], "O63": [0.93, 8.61, 9.83], "O64": [8.27, 8.79, 3.0], "O65": [1.73, 1.91, 5.9], "O66": [6.5, 4.29, 7.0], "O67": [9.08, 0.44, 2.24], "O68": [4.9, 9.3, 7.54], "O69": [9.97, 2.68, 5.0], "O70": [6.81, 3.5, 1.24], "O71": [4.1, 1.34, 4.84], "O72": [-0.13, 4.94, 3.57], "Ti73": [7.53, 0.26, 6.55], "Ti74": [-0.62, 4.42, 5.19], "Ti75": [2.81, 5.58, 6.51], "Ti76": [0.62, 4.04, 2.14], "Ti77": [2.39, 1.54, 4.17], "Ti78": [2.83, 2.16, 11.14], "Ti79": [10.36, 1.41, 0.96], "Ti80": [6.63, 4.93, 0.08], "Ti81": [4.56, 0.14, 6.1], "Ti82": [7.0, 7.32, 3.13], "Ti83": [5.91, 1.85, 1.92], "Ti84": [4.88, 7.5, 7.9], "Ti85": [9.0, 1.65, 3.63], "Ti86": [9.2, 8.66, 4.8], "Ti87": [9.77, 5.48, 10.18], "Ti88": [9.52, 2.36, 8.8], "Ti89": [4.16, 10.36, 9.14], "Ti90": [2.43, 2.4, 7.66], "Ti91": [1.58, 8.54, 5.8], "Ti92": [3.72, 4.79, 10.17], "Ti93": [6.8, 0.66, 9.95], "Ti94": [6.84, 4.29, 3.14], "Ti95": [7.78, 9.87, 1.47], "Ti96": [1.46, 9.57, 2.8], "Ti97": [2.67, 6.98, 1.54], "Ti98": [10.57, 8.75, 0.02], "Ti99": [10.46, 6.39, 7.28], "Ti100": [7.19, 5.58, 5.88], "Ti101": [4.5, 9.42, 2.48], "Ti102": [0.01, 1.09, 6.36], "Ti103": [2.07, 7.3, 9.3], "Ti104": [7.72, 8.19, 8.07], "Ti105": [3.97, 6.92, 4.31], "Ti106": [6.11, 2.94, 8.19], "Ti107": [3.55, 4.41, 2.94], "Ti108": [5.35, 7.99, 10.91], "Fe109": [10.21, 9.11, 2.48]}}, "gap_in_hse06_ev": 4.22, "gap_in_r2scan_ev": 2.98, "levels": [{"charges": "+4/+3", "above_valence_edge_in_hse06_ev": 1.05, "below_conduction_edge_in_hse06_ev": 3.17, "above_valence_edge_in_r2scan_ev": 0.25, "notes_on_hse06": ["Here a carrier lies mainly on the film's atoms beyond the defect's first neighbours at charge +4, in a trap that the film has anyway or that the defect made."]}, {"charges": "+3/+2", "above_valence_edge_in_hse06_ev": 2.28, "below_conduction_edge_in_hse06_ev": 1.93, "above_valence_edge_in_r2scan_ev": 1.77}, {"charges": "+2/+1", "above_valence_edge_in_hse06_ev": 3.5, "below_conduction_edge_in_hse06_ev": 0.71, "above_valence_edge_in_r2scan_ev": 2.93, "notes_on_hse06": ["Here a carrier lies mainly on the film's atoms beyond the defect's first neighbours at charge +1, in a trap that the film has anyway or that the defect made."]}, {"charges": "+1/0", "above_valence_edge_in_hse06_ev": 3.69, "below_conduction_edge_in_hse06_ev": 0.53, "above_valence_edge_in_r2scan_ev": 2.86, "notes_on_hse06": ["Here a carrier lies mainly on the film's atoms beyond the defect's first neighbours at charge +1 and 0, in a trap that the film has anyway or that the defect made."]}], "vertical_levels": [{"from_charge": "+3", "to_charge": "+2", "above_valence_edge_in_hse06_ev": 3.17, "below_conduction_edge_in_hse06_ev": 1.05}, {"from_charge": "+2", "to_charge": "+3", "above_valence_edge_in_hse06_ev": 1.3, "below_conduction_edge_in_hse06_ev": 2.92}], "states_in_hse06": [{"charge": "+4", "unpaired_electrons": 6, "carriers": "some trapped elsewhere in the film", "lowest_of_the_charges_tried_at_fermi_levels": "below 1.05 eV", "formation_energy_in_r2scan_ev": -7.01, "correction_included_in_hse06_ev": 1.49, "bonds_of_the_added_Fe": "O at 1.89, O at 1.92, O at 2.00, O at 2.02, O at 2.09 Å", "atoms_with_most_spin": [{"atom": "Fe109", "spin": 4.25}, {"atom": "O6", "spin": 0.9, "from_the_added_atom_angstrom": 6.6, "bonds": "Ti at 1.99, Ti at 2.05 Å"}, {"atom": "O23", "spin": 0.16, "from_the_added_atom_angstrom": 1.9, "bonds": "Fe at 1.92, Ti at 2.04, Ti at 2.04, Ti at 2.17 Å"}, {"atom": "O72", "spin": 0.15, "from_the_added_atom_angstrom": 1.9, "bonds": "Ti at 1.84, Fe at 1.89, Ti at 2.12 Å"}], "other_minima": [{"uncorrected_energy_over_this_in_hse06_ev": 0.81, "unpaired_electrons": 4, "carriers": "on or beside the defect"}], "unpaired_electrons_tried_in_either_method": [0, 2, 4, 6], "starts": {"HSE06": 2, "r²SCAN": 27}, "largest_force_ev_per_angstrom": 0.05, "relaxed_positions_of_atoms_that_moved_over_0.15_angstrom": {"O6": [6.2, 10.3, 5.29], "O12": [1.93, 5.48, 2.3], "O16": [0.89, 0.54, 3.87], "O18": [6.28, 1.61, 6.94], "O23": [2.08, 6.85, 4.89], "O27": [8.07, 9.05, 6.34], "O44": [0.4, 8.6, 4.04], "O54": [4.18, 6.87, 6.18], "O62": [1.14, 7.85, 1.71], "O72": [-0.12, 5.1, 3.62], "Ti73": [7.58, 0.39, 6.67], "Ti76": [0.71, 3.92, 2.07], "Ti81": [4.29, -0.06, 6.15], "Ti86": [9.06, 8.71, 4.79], "Ti91": [1.42, 8.51, 5.88], "Ti97": [2.89, 6.99, 1.43], "Fe109": [11.44, 6.81, 3.31]}}, {"charge": "+3", "unpaired_electrons": 5, "carriers": "on or beside the defect", "lowest_of_the_charges_tried_at_fermi_levels": "above 1.05 eV and below 2.28 eV", "formation_energy_in_r2scan_ev": -6.76, "correction_included_in_hse06_ev": 1.05, "bonds_of_the_added_Fe": "O at 1.90, O at 1.92, O at 2.00, O at 2.01, O at 2.12 Å", "atoms_with_most_spin": [{"atom": "Fe109", "spin": 4.25}, {"atom": "O23", "spin": 0.16, "from_the_added_atom_angstrom": 1.9, "bonds": "Fe at 1.92, Ti at 2.02, Ti at 2.04, Ti at 2.17 Å"}, {"atom": "O72", "spin": 0.15, "from_the_added_atom_angstrom": 1.9, "bonds": "Ti at 1.84, Fe at 1.90, Ti at 2.14 Å"}, {"atom": "O12", "spin": 0.12, "from_the_added_atom_angstrom": 2.0, "bonds": "Ti at 1.99, Ti at 2.00, Fe at 2.00, Ti at 2.10 Å"}], "unpaired_electrons_tried_in_either_method": [1, 3, 5], "starts": {"HSE06": 2, "r²SCAN": 22}, "largest_force_ev_per_angstrom": 0.023, "relaxed_positions_of_atoms_that_moved_over_0.15_angstrom": {"O12": [1.93, 5.48, 2.32], "O28": [0.53, 9.98, 6.47], "O44": [0.46, 8.61, 4.03], "O62": [1.16, 7.85, 1.7], "O72": [-0.1, 5.11, 3.63], "Ti76": [0.72, 3.92, 2.05], "Ti97": [2.91, 6.99, 1.44], "Fe109": [11.48, 6.82, 3.36]}}, {"charge": "+2", "unpaired_electrons": 4, "carriers": "on or beside the defect", "lowest_of_the_charges_tried_at_fermi_levels": "above 2.28 eV and below 3.50 eV", "formation_energy_in_r2scan_ev": -4.99, "correction_included_in_hse06_ev": 0.62, "bonds_of_the_added_Fe": "O at 1.99, O at 2.04, O at 2.05, O at 2.15, O at 2.20 Å", "atoms_with_most_spin": [{"atom": "Fe109", "spin": 3.7}], "unpaired_electrons_tried_in_either_method": [0, 2, 4], "starts": {"HSE06": 1, "r²SCAN": 19}, "largest_force_ev_per_angstrom": 0.017, "relaxed_positions_of_atoms_that_moved_over_0.15_angstrom": {"O62": [1.13, 7.89, 1.69], "Ti76": [0.7, 3.93, 2.06], "Fe109": [11.35, 6.85, 3.36]}}, {"charge": "+1", "unpaired_electrons": 3, "carriers": "some trapped elsewhere in the film", "lowest_of_the_charges_tried_at_fermi_levels": "above 3.50 eV and below 3.69 eV", "formation_energy_in_r2scan_ev": -2.06, "correction_included_in_hse06_ev": 0.28, "bonds_of_the_added_Fe": "O at 1.99, O at 2.03, O at 2.05, O at 2.16, O at 2.19 Å", "atoms_with_most_spin": [{"atom": "Fe109", "spin": 3.7}, {"atom": "Ti75", "spin": -0.81, "from_the_added_atom_angstrom": 3.8, "bonds": "O at 1.95, O at 2.04, O at 2.11, O at 2.11, O at 2.14, O at 2.24, O at 2.27 Å"}], "other_minima": [{"uncorrected_energy_over_this_in_hse06_ev": 0.12, "unpaired_electrons": 3}], "unpaired_electrons_tried_in_either_method": [1, 3, 5], "starts": {"HSE06": 2, "r²SCAN": 13}, "largest_force_ev_per_angstrom": 0.036, "relaxed_positions_of_atoms_that_moved_over_0.15_angstrom": {"O62": [1.12, 7.91, 1.71], "Fe109": [11.35, 6.85, 3.38]}}, {"charge": "0", "unpaired_electrons": 4, "carriers": "some trapped elsewhere in the film", "lowest_of_the_charges_tried_at_fermi_levels": "above 3.69 eV", "formation_energy_in_r2scan_ev": 0.8, "bonds_of_the_added_Fe": "O at 1.99, O at 2.03, O at 2.04, O at 2.19, O at 2.21 Å", "atoms_with_most_spin": [{"atom": "Fe109", "spin": 3.69}, {"atom": "Ti75", "spin": 0.83, "from_the_added_atom_angstrom": 3.8, "bonds": "O at 1.94, O at 2.04, O at 2.10, O at 2.12, O at 2.15, O at 2.25, O at 2.26 Å"}, {"atom": "Ti86", "spin": -0.81, "from_the_added_atom_angstrom": 3.2, "bonds": "O at 1.97, O at 1.98, O at 1.99, O at 2.07, O at 2.12, O at 2.19 Å"}], "trapped_pairs": [{"what": "a pair of electrons", "mainly_on": [{"atom": "Ti86", "share": 0.69, "from_the_added_atom_angstrom": 3.2, "bonds": "O at 1.97, O at 1.98, O at 1.99, O at 2.07, O at 2.12, O at 2.19 Å"}]}], "unpaired_electrons_tried_in_either_method": [0, 2, 4], "starts": {"HSE06": 1, "r²SCAN": 18}, "largest_force_ev_per_angstrom": 0.027, "relaxed_positions_of_atoms_that_moved_over_0.15_angstrom": {"O62": [1.14, 7.92, 1.71], "Fe109": [11.35, 6.85, 3.41]}}]}